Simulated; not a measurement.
{"formula": "Sr2OsH6", "space_group": "Fm-3m", "property": "surface energy and band edges", "of": {"face": "(1 1 0)", "termination": "2 H, with Sr2OsH2 at 1.22 Å beneath it as cut"}, "method": {"name": "r²SCAN on a slab, with HSE06 for the band edges that are marked so", "program": "dft", "known_error": "In our tests on ten faces, ionisation energies were on average 0.4 eV off in HSE06 and 0.8 in r²SCAN, and up to 1.1 and 1.7 too low (MgO), and seven faces' affinities 0.3 and 0.4 eV off on average, and up to 0.9 and 1.2; the surface energy is untested."}, "notes": ["The band edges are the crystal's own, and leave out the face's states in the gap.", "The cut breaks 29.3 Sr–H (2.70 Å) bonds per nm², for the two new faces together.", "The slab is bare and stoichiometric. A learned potential (PET-OMat) chose its cut and starting positions, from which r²SCAN relaxed it, with its middle held. A reconstruction may have been missed.", "The remaining notes are on the crystal's structure and ground state.", "The gap in r²SCAN is typically 20 to 30% too narrow, by our tests.", "With spin–orbit coupling a gap in r²SCAN is usually too narrow, so it needn't be nearer the real one than the gap without."], "values": {"surface_energy_J_per_m2": 0.81, "ionisation_energy_eV": 4.35, "electron_affinity_eV": 1.57, "ionisation_energy_hse06_eV": 4.96, "electron_affinity_hse06_eV": 1.29, "gap_at_face_eV": 2.07, "filled_surface_states_above_valence_top_eV": 0.5, "empty_surface_states_below_conduction_bottom_eV": 0.21, "tensile_surface_stress_averaged_over_directions_N_per_m": 0.3, "outer_atoms_move_out_from_slab_middle_A": {"H": -0.14}}, "structure": {"cell": {"a": 7.617}, "sites": [["Sr", "8c", 0.25, 0.25, 0.25], ["Os", "4a", 0, 0, 0], ["H", "24e", 0.2263, 0, 0]], "relaxed_in": "r²SCAN", "starting_structure": "a calculated one from the Materials Project", "slab": {"atoms": 54, "thickness_A": 16.2, "surface_cell": {"a": 5.39, "b": 7.62, "gamma": 90.0}}}, "ground_state": {"method": "r²SCAN", "program": "dft", "energy_above_hull_meV_per_atom": 0, "magnetic_order": "none"}, "notes_on_the_results": {"notes": ["The values leave out spin–orbit coupling, which takes the crystal's gap from 2.78 to 2.53 eV, and can move both band edges."]}, "run_times": {"this_property": ["The learned potential PET-OMat, first guess at the structure, which DFT may not use (9 atoms): 12 s on 4 vCPUs (AMD EPYC).", "The learned potential PET-OMat, screening and relaxations of candidate slabs, 3 runs (at most 128 atoms): from 46 s (1 face) to 3.8 min (8 faces) on 16 vCPUs (AMD EPYC), summing to 6.0 min.", "r²SCAN relaxation in a fixed cell (27 atoms, 9 k-points, cell with vacuum, 5 steps): 19 s on 4 vCPUs (Intel Xeon).", "r²SCAN relaxation in a fixed cell, 5 runs (9 k-points, cell with vacuum): from 15 s (45 atoms, 2 steps) to 25 s (54 atoms, 5 steps) on 16 vCPUs, summing to 95 s.", "r²SCAN single point, 9 runs: from 7 s (9 atoms, 96 k-points) to 32 s (54 atoms, 3 k-points, cell with vacuum) on 4 vCPUs (Intel Xeon), summing to 2.7 min.", "r²SCAN single point, 3 runs (cell with vacuum): from 10 s (54 atoms, 8 k-points) to 14 s (81 atoms, 8 k-points) on 16 vCPUs, summing to 35 s.", "r²SCAN single point with band energies, 3 runs (cell with vacuum): from 10 s (45 atoms, 16 k-points, bands at 12 k-points) to 60 s (54 atoms, 12 k-points, bands at 22 k-points) on 16 vCPUs, summing to 2.1 min.", "r²SCAN single point with band energies, 2 runs (9 atoms, bands at 1 k-point): 5 s (5×5×5 k-mesh) and 5 s (4×4×4 k-mesh) on 4 vCPUs (Intel Xeon).", "HSE06 single point with band energies (9 atoms, 5×5×5 k-mesh, bands at 2 k-points): 5 s on 16 vCPUs (AMD EPYC).", "HSE06 single point, 3 runs (cell with vacuum): from 16 s (36 atoms, 6 k-points) to 89 s (54 atoms, 3 k-points) on 16 vCPUs, summing to 2.2 min.", "Together these used 3.6 vCPU-hours.", "These runs were for 3 cuts of its faces together."]}}